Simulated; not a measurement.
{"formula": "Cr3Se8", "space_group": "R-3", "property": "band gap", "method": {"name": "HSE06, without phonons or spin–orbit coupling", "program": "dft", "known_error": "In our tests on 44 magnetic insulators of 3d metals, HSE06 missed the measured gap, mostly an edge of absorption, by 0.7 eV on average, and was usually too wide."}, "notes": ["The least direct gap is taken within one spin.", "HSE06 can open a false gap in a magnetic chalcogenide, pnictide or intermetallic compound of V, Cr, Fe, Co or Ni that is really a metal, or make a real gap far too wide: in one of our tests three times the measured one.", "Coordinates of k are in the reciprocal axes of the conventional cell.", "The remaining notes are on the crystal's structure and ground state.", "r²SCAN can give a metal moments that are too large, or that the real one lacks, and can choose the wrong order."], "caution": "The crystal's structure or ground state is in some doubt; see the notes after the results.", "values": {"band_gap_eV": 0.23, "gap_type": "between opposite spins", "valence_top_at": "Γ", "conduction_bottom_at": "zone-boundary point k = (0, 0, 1.5)", "least_direct_gap_eV": 1.13, "least_direct_gap_at": "zone-boundary point k = (0, 0, 1.5)"}, "structure": {"cell": {"a": 8.568, "c": 10.858}, "sites": [["Cr", "9d", 0.5, 0, 0.5], ["Se", "6c", 0, 0, 0.128], ["Se", "18f", 0.0142, 0.2605, 0.3683]], "relaxed_in": "r²SCAN", "starting_structure": "a calculated one from the Alexandria database"}, "ground_state": {"method": "r²SCAN", "program": "dft", "energy_above_hull_meV_per_atom": 31, "band_gap_eV": 0.0, "magnetic_order": "ferromagnetic"}, "notes_on_the_results": {"notes": ["The valence top is in the minority spin, and the conduction bottom in the other.", "The remaining notes are on the crystal's structure and ground state.", "The ground state's bands, in r²SCAN, touch or overlap only slightly, and that functional can close a real gap."]}, "run_times": {"this_property": ["HSE06 single point with band energies, 2 runs (11 atoms, 81 k-points, bands at 4 k-points, spin-polarised): 96 s to 1.9 min each on 16 vCPUs (AMD EPYC).", "PBEsol+U single point, 6 runs (11 atoms, 3×3×3 k-mesh, spin-polarised): 5 to 14 s each on 4 vCPUs (AMD EPYC), summing to 55 s.", "PBEsol+U search for the lowest filling of the orbitals (11 atoms, 3×3×3 k-mesh, spin-polarised, light settings): 9 s on 4 vCPUs (AMD EPYC).", "Together these used 60 vCPU-minutes."]}}